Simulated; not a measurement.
{"formula": "CoNiSi", "space_group": "Pnma", "property": "plasma frequency and Fermi velocity", "method": {"name": "r²SCAN", "program": "The DFT code and BoltzTraP2 26.3.1", "known_error": "In our tests on 28 metals, its plasma frequencies missed the measured ones by 13% in the median and were mostly too high, most of all in the magnets Fe and FeSn, at 1.7 and 2.6 times the measured."}, "notes": ["BoltzTraP2 interpolated the bands from 690 irreducible k-points. The sums over the Fermi surface are at 300 K, without spin–orbit coupling. The plasma frequency is Drude's, unscreened. All electrons are taken to have one mean free path λ, which isn't calculated. Correlations that make electrons heavier are left out.", "These are the figures of the magnetic order that is given, and can change much with that order.", "The remaining notes are on the crystal's structure and ground state.", "A crystal with this formula and space group has been made, but this one began from another, predicted structure, and needn't have the same arrangement of atoms.", "r²SCAN puts the magnetic metals Cr, Fe and Co too low in energy beside many of their compounds, so one that has been made can seem unstable, most of all where that element is among its competing phases.", "r²SCAN can give a metal moments that are too large, or that the real one lacks, and can choose the wrong order."], "caution": "The crystal's structure or ground state is in some doubt; see the notes after the results.", "values": {"plasma_frequency_eV": 3.65, "rms_fermi_velocity_1e5_m_per_s": 3.07, "resistivity_times_mean_free_path_1e-16_ohm_m2": 13.3, "lowest_plasma_frequency_eV": 3.42, "highest_plasma_frequency_eV": 3.8, "resistivity_times_mean_free_path_along_best_axis_1e-16_ohm_m2": 11.1, "resistivity_times_mean_free_path_along_worst_axis_1e-16_ohm_m2": 17.1, "spin_polarisation_of_current_percent": 57}, "structure": {"cell": {"a": 6.46, "b": 2.621, "c": 7.524}, "sites": [["Co", "4c", 0.1181, 0.25, 0.0959], ["Ni", "4c", 0.0485, 0.25, 0.6457], ["Si", "4c", 0.2597, 0.25, 0.37]], "relaxed_in": "r²SCAN", "starting_structure": "a calculated one from the Alexandria database"}, "ground_state": {"method": "r²SCAN", "program": "dft", "energy_above_hull_meV_per_atom": 71, "magnetic_order": "ferromagnetic", "kind_of_order_is_decided_in_this_method": false}, "notes_on_the_results": {"notes": ["The plasma frequency is 3.80 eV along b, 3.72 along a and 3.42 along c, with a root mean square of 3.65.", "The resistivity times λ is 11.1 × 10⁻¹⁶ Ω m² along b, 13.1 along a and 17.1 along c, with a harmonic mean of 13.3.", "The mean plasma frequency is 3.23 eV for the majority spin and 1.69 eV for the minority spin, which add in squares. In these sums the two spins have 0.29 and 0.28 states per eV and atom, with root-mean-square velocities of 3.81 and 2.03 × 10⁵ m/s. With one relaxation time, the current's spin polarisation is 57%, in favour of the majority spin.", "The remaining notes are on the crystal's structure and ground state.", "Another structure of this formula, one from the Materials Project in space group Pnma too but with its atoms arranged differently, lies 65 meV per atom below the crystal.", "The magnetic order is undecided, since the lowest states are too close to rank with confidence."]}, "run_times": {"this_property": ["r²SCAN single point with band energies, 6 runs (12 atoms, 700 k-points, spin-polarised): from 22 s (bands at 117 k-points) to 54 s (bands at 320 k-points) on 16 vCPUs, summing to 3.2 min.", "BoltzTraP2, band interpolation and Boltzmann transport, 3 runs (12 atoms, 22 bands): from 10 s (117 irreducible k-points) to 13 s (690 irreducible k-points) on 4 vCPUs (Intel Xeon), summing to 33 s.", "Together these used 53 vCPU-minutes."]}}